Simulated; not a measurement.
{"formula": "Mn2FeAlC", "space_group": "P4/mmm", "property": "magnetic moments under pressure", "method": {"name": "r²SCAN, from cells of slightly less and more volume with the shape and atoms relaxed, at 0 K", "program": "dft", "known_error": "In our tests of r²SCAN on three strongly magnetic metals, the net moment's fall with pressure was within 12% of the measured one in two of them, but three times too small in YFe₂, and in 29 crystals whose d ln m/d ln V was 1 or more, another meta-GGA found no magnetic order in half, and typically differed by a factor of two in the rest."}, "notes": ["r²SCAN can give V, Cr or Mn moments that are too large, or that the real metal lacks, and may then make it far too soft. In one test, on ten metals in which a third or more of the atoms were of those elements and had at least 1 μB, three bulk moduli were 24 to 43% below the measured ones, and the rest within 18%.", "The remaining notes are on the crystal's structure and ground state.", "r²SCAN puts the magnetic metals Cr, Fe and Co too low in energy beside many of their compounds, so one that has been made can seem unstable, most of all where that element is among its competing phases.", "r²SCAN can give a metal moments that are too large, or that the real one lacks, and can choose the wrong order."], "caution": "The crystal's structure or ground state is in some doubt; see the notes after the results.", "structure": {"cell": {"a": 3.975, "c": 3.778}, "sites": [["Mn", "2e", 0, 0.5, 0.5], ["Fe", "1a", 0, 0, 0], ["Al", "1c", 0.5, 0.5, 0], ["C", "1b", 0, 0, 0.5]], "relaxed_in": "r²SCAN", "starting_structure": "a calculated one from the Open Quantum Materials Database"}, "values": {"log_moment_slope_with_log_volume": 0.95, "hydrostatic_bulk_modulus_GPa": 135}, "ground_state": {"method": "r²SCAN", "program": "dft", "energy_above_hull_meV_per_atom": 38, "magnetic_order": "antiferromagnetic"}, "notes_on_the_results": {"notes": ["With 2% less and more volume (steps of 0.02 in ln V), and the shape and atoms relaxed, in the same magnetic order, the pressure changes by +2.81 and −2.61 GPa, which is a bulk modulus of 135 GPa. Each 1% of volume changes a by 0.37% and c by 0.26%.", "The integral of the spin density's size, which is 1.88 μB per atom, changes by −1.94% when squeezed and by +1.84% when stretched, so d ln m/d ln V is 0.95.", "The remaining notes are on the crystal's structure and ground state.", "In its magnetic order, a distortion strains the crystal by up to 1.0% and shifts atoms by up to 0.07 Å, which is averaged out in the structure that is given."]}, "run_times": {"this_property": ["r²SCAN relaxation in a fixed cell, 7 runs (20 atoms, 405 k-points, spin-polarised): from 57 s (2 steps) to 91 s (5 steps) on 16 vCPUs (AMD EPYC), summing to 8.9 min."]}}